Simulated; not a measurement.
{"material": "amorphous Ga₆₇In₁₈Zn₉Al₆ oxide", "nominal_atomic_percent": {"Al": 2.44, "Ga": 27.29, "In": 7.33, "O": 59.27, "Zn": 3.67}, "how_its_cells_were_made": "The learned potential PET-MAD-S 1.6 cooled 6 melts of about 101 atoms (starting temperature 2900 to 3300 K) at 64 to 73 K/ps, with its pressure corrected to DFT's, to 45% of their starting temperature, and then to 300 K in a few ps. VASP, in r²SCAN+rVV10 without spin, then relaxed each glass's atoms and volume at 0 K. Springs kept the hot anions from pairing. So fast a quench leaves more disorder than a real glass has, and the composition may really crystallise or unmix.", "cell": "Number 4 of 6. One cell's values scatter about the glass's.", "atoms_in_the_cell": {"Al": 3, "Ga": 28, "In": 7, "O": 61, "Zn": 4}, "structure": {"method": "A learned potential's quench, last relaxed in r²SCAN+rVV10 by our DFT code.", "cubic_cell_side_angstrom": 10.669, "positions_angstrom": {"Al": [[9.4, 7.69, 6.06], [7.46, 3.68, 0.43], [7.78, 2.73, 5.15]], "Ga": [[2.41, 0.57, 1.06], [10.26, 4.71, 4.35], [10.51, 10.5, 9.43], [5.2, 2.14, 9.76], [9.93, 7.1, 9.27], [3.88, 6.32, 6.94], [7.83, 5.47, 2.99], [6.4, 7.43, 5.04], [4.03, 7.99, 9.69], [2.44, 0.93, 8.77], [2.77, 5.45, 4.36], [10.1, 7.25, 1.78], [0.65, 5.7, 6.71], [2.43, 8.09, 1.8], [6.15, 4.09, 7.81], [7.93, 9.95, 9.62], [7.63, 9.36, 2.4], [2.86, 0.49, 5.54], [9.56, 1.24, 1.62], [7.94, 2.0, 8.38], [3.94, 3.51, 1.48], [10.43, 4.27, 1.34], [5.89, 10.6, 4.37], [4.8, 6.08, 2.33], [6.82, 7.11, 8.09], [10.4, 3.89, 9.36], [8.36, 10.54, 6.21], [3.19, 3.44, 7.11]], "In": [[0.21, 9.98, 3.83], [6.97, 7.1, 0.35], [5.36, 10.21, 7.89], [1.63, 8.84, 7.17], [1.49, 2.38, 3.4], [2.22, 5.53, 10.02], [0.13, 1.95, 6.66]], "O": [[5.31, 7.63, 1.54], [9.77, 5.52, 2.6], [8.16, 6.54, 9.29], [0.04, 6.55, 0.23], [5.5, 6.92, 9.52], [7.73, 7.29, 6.35], [9.06, 10.48, 2.76], [1.39, 4.52, 3.58], [0.72, 8.26, 2.56], [6.49, 0.92, 9.16], [3.07, 2.05, 2.11], [6.94, 8.95, 8.32], [6.52, 0.06, 6.13], [0.29, 3.98, 5.96], [5.57, 2.87, 0.8], [3.5, 1.58, 10.19], [3.24, 6.98, 3.22], [5.8, 5.74, 7.26], [0.24, 5.46, 8.53], [8.41, 4.16, 4.29], [7.17, 9.29, 0.51], [6.29, 6.1, 3.78], [4.74, 2.92, 8.07], [6.98, 5.14, 1.37], [1.07, 1.07, 4.95], [9.69, 2.64, 8.31], [4.75, 7.67, 5.81], [7.3, 3.02, 6.83], [10.34, 2.83, 2.47], [1.52, 0.05, 10.16], [3.17, 7.77, 8.05], [0.83, 0.58, 2.17], [3.24, 9.73, 1.76], [9.52, 9.32, 5.43], [0.71, 10.67, 7.76], [2.13, 6.49, 5.88], [8.68, 0.26, 8.0], [3.31, 2.3, 5.49], [3.36, 0.02, 7.35], [10.15, 6.35, 5.24], [3.92, 4.72, 5.72], [8.01, 2.36, 1.47], [2.59, 7.49, 0.07], [1.86, 9.34, 5.19], [6.87, 8.96, 4.11], [6.99, 3.45, 9.38], [9.61, 8.91, 9.71], [6.33, 2.15, 4.25], [4.51, 9.73, 9.81], [6.1, 10.66, 2.47], [4.25, 4.41, 3.14], [9.15, 4.18, 0.02], [4.12, 10.35, 4.49], [8.32, 7.55, 2.14], [1.81, 2.47, 7.91], [9.28, 0.72, 10.48], [9.0, 1.49, 5.47], [10.54, 7.65, 7.45], [1.08, 3.88, 0.05], [2.96, 5.07, 8.12], [3.76, 5.15, 0.76]], "Zn": [[3.51, 8.48, 4.54], [4.78, 3.25, 4.64], [5.11, 9.63, 1.05], [6.42, 1.84, 2.28]]}}, "density": {"method": "The volume that VASP's r²SCAN+rVV10 gave after the learned potential's quench.", "known_error": "It was 4% from the measured density (root mean square) in 45 oxide glasses and dense films.", "g_per_cm3": 5.57}, "thermal_conductivity": {"method": "Calculated by the harmonic theory of Allen and Feldman, in r²SCAN+rVV10 without spin, by our plane-wave PAW DFT code. That relaxed the cell's atoms again at its volume, to 0.003 eV/Å, and found its force constants by perturbation theory, at 500 eV and Γ. They were interpolated to 4×4×4 wavevectors, with the long-ranged forces of the Born charges. A mode's diffusivity sums its couplings to the others by the heat flux, and we gave that sum's delta function a Gaussian's standard deviation of 1.1 meV, which is four spacings of the lower half of the modes. The modes have Bose–Einstein statistics, and the structure is frozen at every temperature. Anharmonicity, the long free paths of sound waves, any electrons' heat and a film's interfaces are left out.", "known_error": "It usually reads low, and it failed its check on films. For about 55 bulk oxide glasses at room temperature, it gave a median 0.8 of the measured value, and 0.65 to 1.1 for eight in ten. About a quarter of those were measured as diffusivities, which we multiplied by our own heat capacities. For 19 oxide and nitride films the median was 0.8 too, but that range was 0.5 to 1.6, and it predicted the changes between one laboratory's films no better than assuming none. In–Zn and In–Ga–Zn oxides read 0.45 to 0.75, and no oxide of Hf or Zr could be checked. Other temperatures are nearly unchecked, and the cold values can be much lower still, as Si₃N₄'s was at 100 K.", "at_300_k_w_per_m_k": 0.884, "along_x_y_and_z_at_300_k_w_per_m_k": [0.906, 0.86, 0.886], "by_temperature_w_per_m_k": {"100 K": 0.48, "150 K": 0.643, "200 K": 0.753, "250 K": 0.83, "300 K": 0.884, "400 K": 0.95, "500 K": 0.987, "600 K": 1.01}}, "dielectric_response": {"method": "Perturbation theory in r²SCAN+rVV10 by our DFT code, on a shifted 2×2×2 mesh, with the ions' part from the harmonic modes at Γ. One soft mode can dominate that part in a cell.", "known_error": "These weren't themselves checked against measurements. In 356 oxide cells both constants were a median 2% above those of a method in VASP, whose static constant erred by about 25% against measured oxides. That one was 1.6 to 1.8 times too high for five of nine films with much La or Zr, and only 0.4 to 0.6 of the four highest measured constants, those of Nb₂O₅, SrTa₂O₆, LaLuO₃ and a bismuth borate.", "electronic_dielectric_constant": 3.79, "static_dielectric_constant": 12.2, "mean_born_charges_e": {"Al": 2.85, "Ga": 2.97, "In": 3.26, "O": -2.02, "Zn": 2.11}}, "run_times": ["r²SCAN+rVV10 relaxation, perturbation theory with a field and Allen–Feldman sums in our DFT code (103 atoms): 632 s on 16 vCPUs (AMD EPYC)."]}